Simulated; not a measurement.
{"formula": "Sr2InGaS5", "space_group": "Cmc2_1", "property": "infrared spectrum", "method": {"name": "r²SCAN, from the harmonic vibrations at Γ and the Born charges", "program": "dft", "known_error": "In our tests of r²SCAN on 200 measured infrared and Raman lines of 41 crystals, half of the frequencies were within 1.6% and nine in ten within 7%, soft ones worst, but no intensity was compared with a measurement."}, "notes": ["By symmetry, the optical modes are 9A2, seen in Raman spectra alone; and 17A1 + 8B1 + 17B2, seen in both Raman and infrared spectra.", "Only a few kinds of bond are examined in naming a mode's motion, so it may also stretch others.", "The lines are at their harmonic, transverse frequencies. Stability away from Γ wasn't calculated. Intensities are areas, averaged over directions and for a mole of the formula as it's written. A relative one has the largest as 100, and is null where symmetry forbids the line. Brackets give the direction of the field that is absorbed. Only the main shares of the kinetic energy are given.", "The remaining notes are on the crystal's structure and ground state.", "The gap in r²SCAN is typically 20 to 30% too narrow, by our tests."], "values": {"infrared_active_lines": 42, "strongest_line_cm-1": 200, "its_intensity_km_per_mol": 555, "total_intensity_km_per_mol": 3304, "highest_polar_longitudinal_frequency_cm-1": 401, "lines": [{"frequency_cm-1": 48, "symmetry": "A1 (∥ c)", "relative_intensity": 4, "raman_active": true, "kinetic_energy": "In 40%, S 25%, Sr 20%"}, {"frequency_cm-1": 58, "symmetry": "A2", "relative_intensity": null, "raman_active": true, "kinetic_energy": "In 53%, S 28%"}, {"frequency_cm-1": 60, "symmetry": "B2 (∥ b)", "relative_intensity": 0, "raman_active": true, "kinetic_energy": "Sr 63%, In 24%"}, {"frequency_cm-1": 64, "symmetry": "A1 (∥ c)", "relative_intensity": 0, "raman_active": true, "kinetic_energy": "Sr 77%"}, {"frequency_cm-1": 68, "symmetry": "B2 (∥ b)", "relative_intensity": 18, "raman_active": true, "kinetic_energy": "S 38%, Sr 22%, Ga 21%"}, {"frequency_cm-1": 73, "symmetry": "A1 (∥ c)", "relative_intensity": 1, "raman_active": true, "kinetic_energy": "S 47%, Ga 42%"}, {"frequency_cm-1": 73, "symmetry": "B1 (∥ a)", "relative_intensity": 0, "raman_active": true, "kinetic_energy": "Sr 41%, In 33%, S 24%"}, {"frequency_cm-1": 77, "symmetry": "A2", "relative_intensity": null, "raman_active": true, "kinetic_energy": "Sr 60%, S 21%, Ga 18%"}, {"frequency_cm-1": 81, "symmetry": "A2", "relative_intensity": null, "raman_active": true, "kinetic_energy": "Sr 64%, S 19%"}, {"frequency_cm-1": 84, "symmetry": "A1 (∥ c)", "relative_intensity": 4, "raman_active": true, "kinetic_energy": "Sr 55%, In 23%, S 19%"}, {"frequency_cm-1": 88, "symmetry": "B2 (∥ b)", "relative_intensity": 2, "raman_active": true, "kinetic_energy": "In 35%, S 32%, Sr 19%"}, {"frequency_cm-1": 89, "symmetry": "B1 (∥ a)", "relative_intensity": 3, "raman_active": true, "kinetic_energy": "Ga 50%, In 24%, S 22%"}, {"frequency_cm-1": 94, "symmetry": "B2 (∥ b)", "relative_intensity": 2, "raman_active": true, "kinetic_energy": "Sr 35%, Ga 31%, S 26%"}, {"frequency_cm-1": 98, "symmetry": "A2", "relative_intensity": null, "raman_active": true, "kinetic_energy": "Sr 41%, In 21%, Ga 21%"}, {"frequency_cm-1": 99, "symmetry": "A1 (∥ c)", "relative_intensity": 10, "raman_active": true, "kinetic_energy": "S 35%, In 31%, Sr 18%"}, {"frequency_cm-1": 105, "symmetry": "B1 (∥ a)", "relative_intensity": 0, "raman_active": true, "kinetic_energy": "Sr 95%"}, {"frequency_cm-1": 109, "symmetry": "B2 (∥ b)", "relative_intensity": 2, "raman_active": true, "kinetic_energy": "Sr 43%, In 33%, S 15%"}, {"frequency_cm-1": 112, "symmetry": "B2 (∥ b)", "relative_intensity": 1, "raman_active": true, "kinetic_energy": "Sr 73%, S 16%"}, {"frequency_cm-1": 119, "symmetry": "A1 (∥ c)", "relative_intensity": 6, "raman_active": true, "kinetic_energy": "Sr 60%, S 19%, In 17%"}, {"frequency_cm-1": 120, "symmetry": "A2", "relative_intensity": null, "raman_active": true, "kinetic_energy": "S 80%, Ga 18%"}, {"frequency_cm-1": 135, "symmetry": "B1 (∥ a)", "relative_intensity": 22, "raman_active": true, "kinetic_energy": "S 82%"}, {"frequency_cm-1": 142, "symmetry": "A1 (∥ c)", "relative_intensity": 2, "raman_active": true, "kinetic_energy": "Sr 80%"}, {"frequency_cm-1": 146, "symmetry": "B2 (∥ b)", "relative_intensity": 5, "raman_active": true, "kinetic_energy": "Sr 54%, S 30%"}, {"frequency_cm-1": 164, "symmetry": "B2 (∥ b)", "relative_intensity": 17, "raman_active": true, "kinetic_energy": "S 49%, Sr 27%, Ga 20%"}, {"frequency_cm-1": 167, "symmetry": "A1 (∥ c)", "relative_intensity": 0, "raman_active": true, "kinetic_energy": "S 64%, Sr 19%, Ga 16%"}, {"frequency_cm-1": 183, "symmetry": "B1 (∥ a)", "relative_intensity": 0, "raman_active": true, "kinetic_energy": "S 97%"}, {"frequency_cm-1": 190, "symmetry": "A2", "relative_intensity": null, "raman_active": true, "kinetic_energy": "S 85%"}, {"frequency_cm-1": 192, "symmetry": "A1 (∥ c)", "relative_intensity": 0, "raman_active": true, "kinetic_energy": "S 71%"}, {"frequency_cm-1": 193, "symmetry": "A2", "relative_intensity": null, "raman_active": true, "kinetic_energy": "S 86%"}, {"frequency_cm-1": 199, "symmetry": "B2 (∥ b)", "relative_intensity": 16, "raman_active": true, "kinetic_energy": "S 79%"}, {"frequency_cm-1": 200, "symmetry": "B1 (∥ a)", "relative_intensity": 100, "raman_active": true, "kinetic_energy": "S 76%, Sr 22%"}, {"frequency_cm-1": 206, "symmetry": "A1 (∥ c)", "relative_intensity": 59, "raman_active": true, "kinetic_energy": "S 75%, In 18%"}, {"frequency_cm-1": 216, "symmetry": "B1 (∥ a)", "relative_intensity": 57, "raman_active": true, "kinetic_energy": "S 88%"}, {"frequency_cm-1": 219, "symmetry": "B2 (∥ b)", "relative_intensity": 65, "raman_active": true, "kinetic_energy": "S 86%"}, {"frequency_cm-1": 222, "symmetry": "A2", "relative_intensity": null, "raman_active": true, "kinetic_energy": "S 86%"}, {"frequency_cm-1": 228, "symmetry": "A1 (∥ c)", "relative_intensity": 31, "raman_active": true, "kinetic_energy": "S 87%"}, {"frequency_cm-1": 233, "symmetry": "B2 (∥ b)", "relative_intensity": 25, "raman_active": true, "kinetic_energy": "S 86%"}, {"frequency_cm-1": 259, "symmetry": "A1 (∥ c)", "relative_intensity": 9, "raman_active": true, "kinetic_energy": "S 86%"}, {"frequency_cm-1": 260, "symmetry": "B2 (∥ b)", "relative_intensity": 0, "raman_active": true, "kinetic_energy": "S 85%"}, {"frequency_cm-1": 272, "symmetry": "A1 (∥ c)", "relative_intensity": 3, "raman_active": true, "kinetic_energy": "S 94%"}, {"frequency_cm-1": 288, "symmetry": "B2 (∥ b)", "relative_intensity": 0, "raman_active": true, "kinetic_energy": "S 92%"}, {"frequency_cm-1": 298, "symmetry": "B1 (∥ a)", "relative_intensity": 47, "raman_active": true, "kinetic_energy": "S 76%, Ga 24%", "motion": "stretches Ga–S"}, {"frequency_cm-1": 299, "symmetry": "A2", "relative_intensity": null, "raman_active": true, "kinetic_energy": "S 77%, Ga 23%", "motion": "stretches Ga–S"}, {"frequency_cm-1": 300, "symmetry": "B2 (∥ b)", "relative_intensity": 17, "raman_active": true, "kinetic_energy": "S 88%"}, {"frequency_cm-1": 300, "symmetry": "A1 (∥ c)", "relative_intensity": 0, "raman_active": true, "kinetic_energy": "S 93%"}, {"frequency_cm-1": 309, "symmetry": "A1 (∥ c)", "relative_intensity": 13, "raman_active": true, "kinetic_energy": "S 84%, Ga 15%", "motion": "stretches Ga–S"}, {"frequency_cm-1": 310, "symmetry": "B2 (∥ b)", "relative_intensity": 0, "raman_active": true, "kinetic_energy": "S 92%"}, {"frequency_cm-1": 322, "symmetry": "B2 (∥ b)", "relative_intensity": 17, "raman_active": true, "kinetic_energy": "S 74%, Ga 21%", "motion": "stretches Ga–S"}, {"frequency_cm-1": 324, "symmetry": "A1 (∥ c)", "relative_intensity": 3, "raman_active": true, "kinetic_energy": "S 75%, Ga 23%", "motion": "stretches Ga–S"}, {"frequency_cm-1": 377, "symmetry": "A1 (∥ c)", "relative_intensity": 27, "raman_active": true, "kinetic_energy": "S 71%, Ga 29%", "motion": "stretches Ga–S"}, {"frequency_cm-1": 399, "symmetry": "B2 (∥ b)", "relative_intensity": 4, "raman_active": true, "kinetic_energy": "S 67%, Ga 32%", "motion": "stretches Ga–S"}]}, "structure": {"cell": {"a": 3.868, "b": 18.013, "c": 12.096}, "sites": [["Sr", "4a", 0, 0.1134, 0], ["Sr", "4a", 0, 0.1227, 0.3698], ["In", "4a", 0, 0.2186, 0.6521], ["Ga", "4a", 0, 0.4399, 0.2379], ["S", "4a", 0, 0.0471, 0.6324], ["S", "4a", 0, 0.2854, 0.0081], ["S", "4a", 0, 0.3171, 0.2971], ["S", "4a", 0, 0.3557, 0.6814], ["S", "4a", 0, 0.4979, 0.4005]], "relaxed_in": "r²SCAN", "starting_structure": "a calculated one from the Alexandria database"}, "ground_state": {"method": "r²SCAN", "program": "dft", "energy_above_hull_meV_per_atom": 20, "magnetic_order": "none"}, "notes_on_the_results": {"notes": ["The Born charges, as means over directions and each element's atoms, are 2.60 for Sr, 3.29 for In, 2.55 for Ga and −2.21 for S. A line's dipole needn't follow from the mean Born charges, since their principal values run from 2.55 to 4.05 for In, from 1.99 to 2.96 for Ga and from −2.84 to −1.59 for S."]}, "run_times": {"this_property": ["r²SCAN DFPT Γ-point phonons, permittivity and Born charges with their ground state (18 atoms, 40 k-points, further k-points of its own for the field's response): 1.9 min on 16 vCPUs (Intel Xeon)."]}}